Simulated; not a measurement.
{"film": "amorphous In–Ga–Zn oxide (In:Ga:Zn = 10:1:1)", "atoms_in_a_cell": {"In": 60, "Ga": 6, "Zn": 6, "O": 105}, "method": "Plane-wave PAW calculations in our DFT code, on periodic amorphous cells of about 72 metal atoms, which a learned potential quenched and r²SCAN relaxed. The other methods are single points there, and the nuclei are at rest. DD-PBE0 has 1/ε∞ of exact exchange, and HISS is a double range-separated hybrid. DD-RSH-CAM has Thomas and Fermi's range here, counting the d shells, which isn't fitted to ε(q) as the published method's is. In the gaps that share is 0.25 and that range 1.27 Å⁻¹, while for ε∞ DD-PBE0's share is 1.11 over r²SCAN's ε∞ of the cell. The structures are from the one k-point (¼, ¼, ¼), and the levels and masses from a 2×2×2 mesh that includes Γ. Permittivities are by perturbation theory, with the field on a shifted 2×2×2 mesh. The middle of the smooth cutoff is at 540 eV, or 510 in the hybrids and 570 in TASK, and the ageing's trials were at 330.", "film's_making": "The film is modelled by 7 cubic, periodic and stoichiometric cells of 177 atoms, with no surface and no hydrogen of their own. A learned potential cooled each from a melt, at 30 K/ps from 1,900 to 700 K, at no pressure. Most compositions were cooled more slowly, but those like this one then tend to crystallise. 1 more of this film's cells was dropped for beginning to crystallise. r²SCAN relaxed the cells to zero pressure, though a cube keeps a shear stress of about 1 GPa, and aged them: it put a vacancy (neutral, and +2) or a proton at each O, or a hydride beside each metal atom, relaxed, undid that and relaxed again, and kept any form that was over 0.04 eV lower with no O–O or metal–metal bond. A wider search can still find lower ones. A sputtered or ALD film isn't made so, and its structure may differ.", "definitions": "The gap is from the highest filled level to the lowest empty one. The former is a localised tail state, so it isn't a Tauc gap. An edge's zero is the electrostatic potential within 0.5 Å of the O nuclei, less the free atom's, as a mean. It depends on the PAW datasets, so only changes between films in one method mean anything. Those aren't band offsets, since the zero moves with O's neighbours, as a core level does. The mass is the mean of three at the conduction band's minimum, with no carriers. The ions' part is harmonic and at fixed strain, and one soft mode can raise it greatly, so a film's is its cells' median. A metal atom is bonded to each O within 2.65 Å for In, 2.4 for Ga and 2.5 for Zn. The number of atoms that a state is spread over is the inverse of the sum of their shares' squares. Bragg strength is the mean of the three largest |⟨exp(ik·r)⟩|², and crystal-like atoms are counted by Steinhardt's q₆, each for the more ordered of the cations and the anions. A cell that passed 0.35 or 25% was dropped.", "known_errors": "In one cell of InGaZnO₄, Γ alone gave gaps within 0.05 eV (1.1%) of this mesh's in r²SCAN, TASK, HSE06, PBE0, DD-RSH-CAM and G₀W₀, and finer meshes raised r²SCAN's ε∞ by 0.4%. G₀W₀'s gap there, at Γ, was 21% wider from HSE06 than from r²SCAN. Before any ageing, eight cells of InGaZnO₄ that were three times as large had mean gaps at Γ 11 ± 4% narrower in r²SCAN and 7 ± 2% in HSE06 than eight of this size (with standard errors). So the gap isn't converged in size, probably since a larger cell holds a deeper tail state. In r²SCAN those cells were 1.3 ± 0.8% denser, and their mean bonds 0.1 to 0.2% longer. For ten cells drawn at random across the films, r²SCAN in VASP (at 600 eV, with its own PAW datasets) gave gaps at Γ 1.2 to 2.7% narrower than our DFT code's, and pressures of 0.8 to 1.1 GPa, which our DFT code's stiffnesses turn into 0.8 to 1.2% more volume. With harder datasets, at 750 eV and Γ alone, one of them had −0.6 GPa.", "lab_check": "Against measured films, r²SCAN's densities of InGaZnO₄, In₂O₃ and Ga₂O₃ were 2.3% off and the peaks of six bond lengths 0.9% (root mean squares), within our bars of 5 and 2%. Ten measured gaps, of eight compositions from In:Ga:Zn 1:0:1 to Ga₂O₃, were compared with the nearest of ours. On average HSE06's were 21% too narrow, which misses our bar of 15%, r²SCAN's 56%, TASK's 25% and those of G₀W₀ on r²SCAN 6%, while HISS's were 8% too wide, DD-PBE0's 9% and DD-RSH-CAM's 34%. A measured gap is an extrapolated onset, which leaves out the tail states that set these. HSE06's changes with composition were off by 18% of the measured changes (0.14 eV), within our bar of 50%. With no bar set, for InGaZnO₄ and Ga₂O₃ the root of DD-PBE0's ε∞ was 3 to 5% under the refractive index at 620 to 980 nm, and that ε∞ with the ions' part was 1 and 10% over the static permittivity. The masses and edges weren't checked.", "cell": 5, "structure_in_r²SCAN": {"cube's_side_Å": 13.3499, "positions_Å": ["In 0.498 3.645 9.478", "In 9.032 10.419 6.347", "In 11.358 11.966 8.788", "In 1.088 10.959 9.913", "In 9.553 2.719 3.887", "In 10.841 5.880 9.640", "In 10.359 12.810 0.304", "In 10.398 9.515 1.730", "In 2.336 8.607 2.239", "In 8.607 12.009 3.150", "In 11.876 2.171 6.695", "In 11.835 0.236 3.530", "In 2.236 5.013 0.965", "In 1.678 5.807 4.138", "In 9.003 9.216 9.611", "In 8.970 0.513 6.291", "In 3.224 0.232 9.211", "In 2.938 5.596 10.708", "In 1.529 8.154 12.360", "In 13.093 7.940 9.654", "In 5.880 11.738 5.194", "In 12.756 7.458 1.382", "In 6.405 0.979 3.528", "In 6.705 12.196 8.683", "In 11.883 10.486 4.510", "In 6.921 4.128 2.366", "In 10.902 1.738 11.473", "In 4.768 8.203 13.131", "In 12.187 2.661 1.038", "In 6.413 7.414 10.574", "In 5.907 6.082 7.991", "In 6.305 3.659 5.878", "In 11.592 9.915 11.914", "In 6.302 8.918 6.898", "In 8.587 1.487 9.231", "In 4.045 3.133 3.668", "In 1.226 1.912 3.977", "In 9.222 4.035 12.657", "In 12.125 4.564 3.872", "In 4.017 1.458 0.917", "In 0.692 12.951 6.353", "In 2.844 2.479 11.618", "In 5.681 11.620 1.724", "In 2.922 3.795 7.089", "In 0.259 5.766 6.992", "In 4.137 10.572 10.867", "In 2.798 12.498 2.986", "In 7.272 8.983 2.488", "In 3.001 7.781 8.471", "In 9.691 7.256 12.295", "In 9.296 4.122 6.688", "In 5.202 2.905 9.229", "In 13.044 4.871 12.254", "In 7.584 1.478 0.609", "In 5.393 4.610 12.884", "In 3.535 11.071 7.423", "In 0.301 9.452 6.860", "In 4.774 6.430 3.073", "In 8.074 6.767 4.825", "In 7.197 10.437 12.200", "Ga 9.626 6.138 2.202", "Ga 8.230 4.407 9.769", "Ga 10.741 7.750 6.860", "Ga 3.313 9.322 4.885", "Ga 0.003 0.749 9.604", "Ga 5.777 0.216 11.514", "Zn 11.598 7.410 4.275", "Zn 9.006 12.253 10.788", "Zn 3.846 0.976 5.965", "Zn 13.315 10.938 1.456", "Zn 0.597 0.497 0.594", "Zn 2.653 12.263 12.980", "O 8.167 2.781 5.514", "O 1.660 7.338 10.351", "O 2.163 4.733 8.794", "O 9.303 5.563 11.102", "O 7.640 13.049 4.769", "O 7.521 0.462 7.723", "O 7.245 0.223 10.412", "O 4.720 7.566 7.103", "O 0.382 4.056 0.697", "O 10.488 10.699 10.332", "O 10.918 3.735 5.392", "O 3.161 9.453 12.509", "O 2.153 5.463 6.117", "O 2.540 12.005 11.053", "O 0.746 9.143 0.981", "O 1.402 12.185 1.191", "O 7.182 13.116 1.833", "O 4.896 12.740 3.566", "O 2.855 10.338 3.363", "O 6.474 7.457 3.649", "O 11.305 3.605 12.649", "O 12.116 0.825 13.137", "O 12.866 11.292 6.169", "O 8.620 5.097 3.365", "O 9.435 5.018 8.477", "O 12.425 2.233 10.171", "O 4.994 4.248 7.450", "O 12.920 12.423 10.180", "O 10.187 0.259 10.051", "O 9.443 5.807 0.436", "O 13.217 1.301 2.315", "O 10.991 3.354 2.548", "O 9.928 9.105 7.759", "O 7.427 5.446 6.427", "O 12.750 11.753 3.181", "O 4.389 3.945 10.916", "O 8.823 11.767 12.616", "O 3.187 4.926 2.880", "O 0.177 9.494 11.298", "O 7.754 10.888 9.986", "O 4.579 12.667 6.563", "O 6.219 9.746 0.724", "O 5.843 6.579 12.368", "O 9.128 2.985 10.732", "O 10.101 6.684 5.506", "O 8.681 10.482 1.717", "O 5.624 9.189 11.333", "O 7.338 3.620 0.094", "O 5.432 2.390 2.220", "O 10.173 13.157 2.314", "O 12.960 9.947 8.739", "O 9.852 10.867 4.487", "O 13.017 1.158 5.197", "O 7.188 8.111 8.704", "O 5.523 11.825 12.031", "O 2.853 1.518 2.691", "O 8.268 8.536 11.521", "O 13.024 6.196 4.976", "O 1.655 1.563 9.857", "O 12.693 5.331 10.233", "O 4.774 9.993 5.800", "O 3.042 7.646 4.153", "O 2.919 9.807 9.129", "O 6.767 5.480 9.805", "O 3.979 12.579 1.069", "O 13.227 6.836 12.818", "O 7.225 3.071 8.810", "O 9.453 1.373 13.079", "O 11.959 8.744 5.779", "O 9.933 12.107 7.286", "O 7.947 8.687 5.679", "O 2.112 13.294 4.854", "O 3.783 1.890 7.933", "O 11.974 8.911 2.951", "O 4.385 6.754 9.649", "O 6.683 10.737 3.456", "O 1.482 4.065 11.371", "O 7.985 2.292 2.614", "O 0.681 3.904 3.717", "O 5.675 5.424 1.447", "O 2.776 2.631 5.353", "O 9.935 2.130 7.555", "O 1.891 12.340 8.086", "O 4.179 7.936 1.707", "O 7.042 10.947 6.965", "O 2.293 1.003 12.990", "O 13.128 3.735 7.477", "O 10.981 7.862 10.520", "O 11.867 6.797 7.988", "O 4.692 11.882 9.162", "O 1.017 7.633 7.748", "O 5.759 1.269 13.001", "O 2.862 6.374 12.785", "O 1.217 6.685 2.205", "O 12.720 0.501 7.844", "O 11.601 11.045 0.375", "O 4.469 1.232 10.583", "O 9.122 7.878 2.574", "O 5.360 1.961 5.069", "O 5.618 4.607 4.126", "O 11.455 6.202 2.606", "O 11.014 8.418 0.059", "O 10.370 1.003 4.838", "O 3.615 3.501 0.131", "O 2.216 9.845 6.267"], "greatest_shear_stress_from_being_held_cubic_GPa": 0.9}, "network_in_r²SCAN": {"percent_of_atoms_by_their_number_of_bonds": {"In": {"5": 52, "6": 48}, "Ga": {"4": 83, "5": 17}, "Zn": {"4": 50, "5": 50}, "O": {"3": 38, "4": 61, "5": 1}}, "bonds'_quartiles_Å": {"In–O": [2.108, 2.157, 2.232], "Ga–O": [1.835, 1.85, 1.887], "Zn–O": [1.986, 2.019, 2.064]}, "percent_of_linked_polyhedra_that_share": {"a corner": 70, "an edge": 30, "a face": 0}, "radius_of_a_cell's_widest_void_to_the_nuclei_Å": 2.5, "Bragg_strength": 0.18, "percent_of_crystal-like_atoms": 3, "mean_Bader_charges_e": {"In": 1.93, "Ga": 1.93, "Zn": 1.31, "O": -1.29}}, "edge_states_in_HSE06": {"highest_filled": {"atoms_that_it_is_spread_over": 14, "percent_on": {"In": 6, "Ga": 0, "Zn": 5, "O": 89}}, "lowest_empty": {"atoms_that_it_is_spread_over": 164, "percent_on": {"In": 42, "Ga": 3, "Zn": 3, "O": 52}}}, "warnings_on_these_values": ["permittivities: soft_polar_mode"], "values": {"gap, in eV": {"r²SCAN": 0.99, "TASK": 1.89, "HSE06": 2.01, "HISS": 2.91, "DD-PBE0": 2.7, "DD-RSH-CAM": 3.43, "G₀W₀ on r²SCAN": 2.25}, "valence edge against a reference at the O atoms, in eV": {"r²SCAN": -10.31, "TASK": -10.82, "HSE06": -11.08, "HISS": -12.1, "DD-PBE0": -11.49, "DD-RSH-CAM": -12.25}, "conduction edge against a reference at the O atoms, in eV": {"r²SCAN": -9.31, "TASK": -8.93, "HSE06": -9.07, "HISS": -9.19, "DD-PBE0": -8.79, "DD-RSH-CAM": -8.82}, "electron's effective mass, in m₀": {"r²SCAN": 0.2, "TASK": 0.251, "HSE06": 0.223}, "optical permittivity ε∞": {"r²SCAN": 4.4, "DD-PBE0": 3.99}, "ions' part of the static permittivity": {"r²SCAN": 11.3}, "density, in g/cm³": {"r²SCAN": 6.55}, "mean In–O bond, in Å": {"r²SCAN": 2.179}, "mean Ga–O bond, in Å": {"r²SCAN": 1.866}, "mean Zn–O bond, in Å": {"r²SCAN": 2.037}, "mean number of bonds of In": {"r²SCAN": 5.48}, "mean number of bonds of Ga": {"r²SCAN": 4.17}, "mean number of bonds of Zn": {"r²SCAN": 4.5}, "mean number of bonds of O": {"r²SCAN": 3.63}}, "ageing_in_r²SCAN": {"trials": 489, "of_which_lowered_the_cell": 3, "lower_forms_taken": 2, "each_cell's_fall_in_energy_eV": [0.51], "like_trials_afterwards_at_random_sites": 24, "falls_of_over_0.04_eV_in_those": []}, "note_on_the_runs": "A run of the ageing, or of its test, holds dozens to hundreds of relaxations, of which only the longest gives the steps and atoms below. A figure in a warning there is one run's.", "run_times": ["anneals by molecular dynamics, and relaxations with a learned potential, and not DFT, 3 runs (177 atoms): 134 to 1,159 s each on one shared H100.", "r²SCAN relaxation of the atoms and the volume, in our DFT code, 2 runs (177 atoms): 11 to 12 s each on one H200.", "r²SCAN relaxations that age the cell, in our DFT code, 3 runs (176 to 178 atoms): 143 to 1,233 s each on one H200.", "permittivities by perturbation theory, in r²SCAN and then DD-PBE0, in our DFT code (177 atoms): 215 s on one H200.", "single points in r²SCAN, TASK, HSE06, HISS, DD-PBE0, DD-RSH-CAM, with the search for lower states, in our DFT code (177 atoms): 222 s on one H200.", "G₀W₀ on r²SCAN, in our DFT code (177 atoms): 43 s on one H200.", "effective masses by perturbation theory, in r²SCAN, TASK and HSE06, in our DFT code (177 atoms): 25 s on one H200.", "r²SCAN relaxations that test the cell's ageing, in our DFT code (176 atoms): 108 s on one H200."]}